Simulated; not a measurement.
{"formula": "HfMn8Al3", "space_group": "P3m1", "property": "Bader charges", "method": {"name": "r²SCAN, with Bader's analysis of the density", "program": "our DFT code", "known_error": "In our tests on over 100 crystals, our DFT code's and VASP's mean charges of an element differed by 0.01 e in the median, and by about 0.3 e at most, in perchlorates, where our DFT code's match a calculation with all the electrons."}, "notes": ["Sites are numbered by element in the order of the structure's list, and are given only where an element's atoms differ by 0.05 e or more.", "A range is over the atoms of one site, which the magnetic order or its distortion makes unlike.", "A Bader charge is not an oxidation state: in a salt it's usually smaller, and in an alloy it also counts how the atoms share the space.", "Our own script averages the atoms' charges, and gives any maximum of the density on a bond between two like atoms of a non-metal or metalloid to those atoms.", "Electrons between the atoms, as in an electride, count as an atom's unless the density has a maximum there.", "The values leave out spin–orbit coupling.", "The remaining notes are on the crystal's structure and ground state.", "r²SCAN can give a metal moments that are too large, or that the real one lacks, and can choose the wrong order.", "r²SCAN's large moments on Mn made several metals' volumes over 5% too large in our tests."], "caution": "The crystal's structure or ground state is in some doubt; see the notes after the results.", "structure": {"cell": {"a": 5.021, "c": 7.89}, "sites": [["Hf", "1a", 0, 0, 0], ["Mn", "1b", "1/3", "2/3", 0.0799], ["Mn", "1b", "1/3", "2/3", 0.5759], ["Mn", "3d", 0.1597, 0.8403, 0.3297], ["Mn", "3d", 0.5059, 0.4941, 0.8204], ["Al", "1a", 0, 0, 0.639], ["Al", "1c", "2/3", "1/3", 0.1423], ["Al", "1c", "2/3", "1/3", 0.5095]], "relaxed_in": "r²SCAN", "starting_structure": "a calculated one from the Alexandria database"}, "values": {"mean_charges_e": {"Hf": 1.27, "Mn": -0.39, "Al": 0.61}, "charges_of_unlike_sites_e": {"Mn1": -0.36, "Mn2": -0.31, "Mn3": {"from": -0.41, "to": -0.31}, "Mn4": -0.43, "Al1": 0.64, "Al2": 0.57, "Al3": 0.61}, "mean_basin_volumes_Å3": {"Hf": 14.8, "Mn": 14.7, "Al": 13.2}}, "ground_state": {"method": "r²SCAN", "program": "our DFT code", "energy_above_hull_meV_per_atom": 121, "magnetic_order": "antiferromagnetic"}, "notes_on_the_results": {"notes": ["The remaining notes are on the crystal's structure and ground state.", "A non-collinear magnetic order, of which none was calculated, is likely to be lower.", "In its magnetic order, a distortion strains the crystal by up to 1.5% and shifts atoms by up to 0.07 Å, which is averaged out in the structure that is given."]}, "run_times": {"this_property": ["Our DFT code, r²SCAN single point with Bader charges (24 atoms, 350 k-points, spin-polarised): 3.5 min on 16 vCPUs (AMD EPYC)."]}}